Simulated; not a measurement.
{"material": "amorphous SiO₂/largely crystalline HfO₂ with an oxide layer of 50% B and 50% Zr", "family": "dipole layers between amorphous silica and largely crystalline hafnia", "design": {"dopant": "B", "codopant": "Zr", "share": 50}, "added_cations_1e14_per_cm2": {"B": 3.63, "Zr": 3.63}, "method": "Learned potentials made this structure. NEP89 quenched the two films, and PET-MAD relaxed them, and then, with every mass set to 25 u, melted the middle of the stack at 5000 K, held it at 3200 K for 4.5 ps, cooled it to 1400 K in 9 ps and then to 100 K, and relaxed it. r²SCAN at 500 eV (PAW, Γ point, dipole correction) then relaxed it for up to 12 steps, towards 0.12 eV/Å. Atoms tagged 0 stayed where the potentials put them, and those tagged 2 moved as one body. The undoped stacks' and crystalline oxides' values were calculated beforehand in the DFT code, with the same PAW files. A threshold shift is the vacuum step of a blank, which is the same stack with a layer of HfO₂, less this stack's.", "check_against_measurements": "This method missed its check: for six elements, differences between mean shifts were 0.32 V off, where 0.25 was allowed and predicting no change gives 0.44. That supports a large change's direction, and not its size. The other quantities are unchecked. No measured shift was compared for B. No measured shift was compared for Zr.", "limits": "There is no silicon channel, gate metal or fixed charge, and the layer was put at the interface by hand. The potentials have no explicit long-range electrostatics. PET-MAD's energies favour large dipoles more than r²SCAN's do, so it probably exaggerates differences between layers. The slab's free faces can set its gap. The melt's height is fixed by an assumed volume for each oxide, which the added thickness mostly repeats.", "note": "This is one small glass. Its step scatters from glass to glass by 0.6 to 1.2 V, depending on the layer, so only the mean of many is a prediction. A state's shares are as the DFT code divides it among the atoms, and another division would give other shares.", "zero_of_the_shifts": "The blank only adds HfO₂ to HfO₂, which should shift nothing, yet its vacuum step lies 0.26 ± 0.05 V from that of the stack with no layer, for an unknown cause. So the zero of these shifts is unsure by about that much, and those from the blank were mostly more negative than the measured ones. This layer's mean shift is negative from the blank and positive from the stack with no layer, so the calculation doesn't show which way it moves a threshold.", "threshold_shift_of_all_cells_V": {"mean": -0.126, "standard_error": 0.064, "cells": 127, "mean_from_the_stack_with_no_layer": 0.138}, "r2SCAN": {"vacuum_step_hafnia_less_silica_eV": -0.706, "slab_gap_eV": 3.888, "highest_filled_state_shares": {"O": 0.96, "Si": 0.0, "Hf": 0.04, "Zr": 0.0, "B": 0.0}, "lowest_empty_state_shares": {"O": 0.36, "Si": 0.0, "Hf": 0.31, "Zr": 0.31, "B": 0.01}, "threshold_shift_V": -0.716, "largest_force_left_eV_per_angstrom": 0.12, "dopants": {"B": {"effective_coordination_number": 2.74, "oxygen_bond_angstrom": 1.339, "share_of_its_oxygens_on_Si": 0.45, "share_of_its_oxygens_on_Hf": 0.45}, "Zr": {"effective_coordination_number": 5.46, "oxygen_bond_angstrom": 2.081, "share_of_its_oxygens_on_Si": 0.24, "share_of_its_oxygens_on_Hf": 0.76}}, "Si_O_Si_bridges": 42, "oxygens_on_one_Si": 12, "O_O_bonds": 0}, "structure_from_the_learned_potentials": {"cell_angstrom": [10.5, 10.5, 29.0], "elements": "O O Si O O O O O O Si Si O Si Si Si O O O Si O O O Si O O O Si Si O O Si O O O Si O Si O O Si O O O O O Si O Si O Si Si O O Si Si Si O O O O O Si O O O O Si Si O O O O Hf Hf O Hf O O Hf O Hf O O Hf Hf O Hf O Hf O O O O O O Hf O O O O O Hf O Hf O O Hf Hf O O Hf O O O O O O O O O Hf O O O O Hf O O Hf Hf Hf O O Hf O Hf Hf O O O O O Hf O Zr O B B Zr O O B O B O O O O O O O O O Zr O Zr", "tags": "1000010001111101010001000001111010010001110111011001110010010001001010101112121211112221212222111111221111212121222121221211221211112222222211221111111111111111111111", "positions_angstrom": [[5.133, 4.469, 10.27], [2.27, 1.735, 8.518], [4.449, 5.534, 6.32], [8.019, 7.15, 5.328], [8.524, 3.012, 6.552], [10.14, 5.392, 10.502], [5.318, 6.712, 5.579], [0.569, 9.319, 8.768], [6.514, 10.289, 7.818], [2.753, 0.712, 9.701], [0.994, 0.029, 11.971], [6.016, 8.622, 10.049], [1.9, 3.826, 11.596], [3.745, 0.627, 15.163], [6.81, 8.898, 8.635], [0.737, 8.95, 12.236], [5.598, 1.404, 5.955], [8.344, 9.04, 9.242], [6.651, 0.181, 6.22], [6.735, 7.722, 7.526], [9.37, 0.597, 7.971], [4.549, 1.021, 13.748], [8.494, 4.187, 7.665], [1.124, 5.967, 8.443], [9.398, 8.479, 7.019], [2.342, 7.92, 7.297], [1.857, 1.486, 6.93], [9.761, 3.802, 10.332], [3.933, 0.989, 10.794], [10.142, 0.721, 12.413], [7.642, 3.47, 12.603], [7.057, 4.287, 8.365], [4.124, 5.463, 12.683], [2.818, 5.676, 6.226], [5.484, 4.293, 8.71], [2.493, 1.589, 15.373], [4.62, 2.615, 6.453], [8.17, 0.663, 5.783], [8.886, 5.684, 7.249], [6.131, 9.04, 11.641], [8.65, 8.599, 13.896], [1.462, 7.318, 10.762], [1.88, 10.378, 6.698], [6.956, 7.816, 15.206], [0.562, 3.061, 11.065], [1.095, 5.946, 10.02], [4.791, 5.529, 7.916], [2.707, 5.76, 13.436], [4.632, 9.454, 12.135], [1.972, 9.331, 7.932], [1.638, 6.504, 6.977], [8.409, 3.41, 11.15], [2.25, 4.895, 10.434], [4.681, 4.185, 11.796], [9.27, 1.555, 6.648], [6.573, 7.714, 5.906], [2.736, 5.971, 15.044], [0.367, 1.914, 6.371], [4.869, 4.063, 5.72], [7.885, 2.155, 13.512], [4.868, 2.918, 8.054], [9.285, 6.987, 6.366], [3.149, 9.836, 8.924], [6.026, 3.619, 12.483], [9.59, 3.572, 8.693], [6.321, 9.27, 5.433], [3.913, 0.399, 12.356], [9.541, 9.507, 8.275], [1.363, 0.479, 10.485], [3.066, 2.214, 6.133], [1.595, 4.659, 12.977], [0.346, 6.641, 5.975], [4.785, 4.447, 19.508], [1.335, 6.875, 19.366], [5.47, 9.4, 18.451], [3.096, 0.688, 22.135], [2.613, 8.59, 19.282], [8.346, 9.78, 21.656], [4.282, 7.625, 18.421], [6.594, 7.374, 23.67], [0.734, 1.617, 16.214], [5.955, 2.773, 19.21], [10.104, 6.138, 20.114], [6.23, 9.438, 16.467], [10.095, 5.935, 22.146], [3.092, 4.561, 23.62], [8.349, 3.271, 23.243], [4.82, 5.738, 17.95], [4.847, 8.522, 23.24], [9.531, 5.943, 15.044], [1.347, 7.052, 21.854], [4.844, 1.806, 21.85], [4.846, 7.054, 21.852], [3.093, 9.812, 23.603], [1.252, 0.382, 17.619], [8.122, 2.108, 19.137], [4.751, 0.585, 16.5], [2.51, 6.941, 17.472], [6.883, 0.538, 19.98], [9.464, 2.299, 17.401], [10.094, 7.374, 23.669], [3.096, 5.935, 22.146], [1.062, 3.633, 16.342], [2.67, 4.778, 17.042], [6.386, 3.225, 15.866], [9.731, 0.765, 19.825], [6.595, 5.938, 22.143], [5.1, 0.871, 18.856], [10.099, 2.121, 23.663], [7.5, 7.888, 19.543], [8.346, 8.525, 23.241], [8.546, 4.079, 18.791], [8.351, 4.53, 21.663], [1.35, 1.805, 21.844], [1.341, 9.777, 21.656], [8.182, 9.095, 17.263], [6.598, 9.817, 23.612], [3.141, 6.045, 19.972], [4.851, 9.778, 21.657], [10.1, 4.564, 23.621], [9.119, 7.748, 15.952], [3.096, 2.118, 23.67], [6.435, 5.562, 20.073], [8.839, 6.331, 17.482], [4.841, 4.528, 21.664], [4.845, 3.271, 23.245], [3.358, 3.558, 18.395], [6.596, 4.564, 23.614], [8.528, 9.458, 19.341], [9.809, 4.457, 17.182], [8.239, 6.063, 19.437], [0.516, 8.249, 15.92], [8.344, 7.054, 21.852], [10.098, 0.686, 22.137], [6.596, 2.124, 23.666], [1.346, 8.521, 23.241], [6.596, 0.688, 22.138], [3.098, 7.372, 23.672], [10.095, 9.815, 23.611], [8.347, 1.805, 21.85], [3.307, 0.699, 19.812], [0.911, 5.29, 18.12], [1.348, 3.27, 23.242], [1.346, 4.526, 21.661], [8.495, 0.166, 13.31], [3.994, 3.886, 15.622], [1.455, 7.839, 12.016], [5.187, 3.553, 15.741], [7.986, 1.843, 15.826], [9.705, 0.896, 15.13], [8.888, 3.781, 15.427], [8.881, 4.853, 14.56], [7.195, 10.238, 11.872], [7.347, 8.073, 13.898], [8.249, 4.793, 13.357], [10.451, 8.672, 19.273], [3.372, 3.171, 11.857], [7.211, 1.094, 17.609], [4.533, 8.157, 16.509], [7.123, 0.131, 15.046], [6.598, 7.899, 12.763], [2.345, 0.378, 12.778], [3.147, 9.632, 14.939], [2.462, 7.956, 15.624], [2.154, 7.287, 13.084], [1.43, 10.223, 19.419]]}, "structure_after_r2SCAN": {"cell_angstrom": [10.5, 10.5, 29.0], "elements": "O O Si O O O O O O Si Si O Si Si Si O O O Si O O O Si O O O Si Si O O Si O O O Si O Si O O Si O O O O O Si O Si O Si Si O O Si Si Si O O O O O Si O O O O Si Si O O O O Hf Hf O Hf O O Hf O Hf O O Hf Hf O Hf O Hf O O O O O O Hf O O O O O Hf O Hf O O Hf Hf O O Hf O O O O O O O O O Hf O O O O Hf O O Hf Hf Hf O O Hf O Hf Hf O O O O O Hf O Zr O B B Zr O O B O B O O O O O O O O O Zr O Zr", "tags": "1000010001111101010001000001111010010001110111011001110010010001001010101112121211112221212222111111221111212121222121221211221211112222222211221111111111111111111111", "positions_angstrom": [[5.109, 4.497, 10.252], [2.27, 1.735, 8.518], [4.449, 5.534, 6.32], [8.019, 7.15, 5.328], [8.524, 3.012, 6.552], [10.099, 5.407, 10.487], [5.318, 6.712, 5.579], [0.569, 9.319, 8.768], [6.514, 10.289, 7.818], [2.76, 0.718, 9.687], [0.98, 0.079, 11.942], [5.965, 8.629, 10.004], [1.871, 3.848, 11.595], [3.722, 0.719, 15.059], [6.81, 8.898, 8.635], [0.789, 9.008, 12.285], [5.598, 1.404, 5.955], [8.342, 9.035, 9.242], [6.651, 0.181, 6.22], [6.735, 7.722, 7.526], [9.37, 0.597, 7.971], [4.554, 1.107, 13.66], [8.494, 4.187, 7.665], [1.124, 5.967, 8.443], [9.398, 8.479, 7.019], [2.342, 7.92, 7.297], [1.857, 1.486, 6.93], [9.742, 3.814, 10.32], [3.951, 1.038, 10.744], [10.089, 0.738, 12.3], [7.597, 3.512, 12.52], [7.057, 4.287, 8.365], [4.111, 5.47, 12.654], [2.818, 5.676, 6.226], [5.484, 4.293, 8.71], [2.447, 1.653, 15.208], [4.62, 2.615, 6.453], [8.17, 0.663, 5.783], [8.886, 5.684, 7.249], [6.052, 9.081, 11.584], [8.582, 8.666, 13.748], [1.359, 7.368, 10.749], [1.88, 10.378, 6.698], [6.907, 7.876, 15.087], [0.54, 3.083, 11.057], [1.05, 5.978, 10.021], [4.791, 5.529, 7.916], [2.701, 5.766, 13.413], [4.551, 9.486, 12.084], [1.972, 9.331, 7.932], [1.638, 6.504, 6.977], [8.363, 3.414, 11.075], [2.212, 4.953, 10.465], [4.646, 4.194, 11.766], [9.27, 1.555, 6.648], [6.573, 7.714, 5.906], [2.762, 6.006, 15.003], [0.367, 1.914, 6.371], [4.869, 4.063, 5.72], [7.862, 2.212, 13.427], [4.868, 2.918, 8.054], [9.285, 6.987, 6.366], [3.149, 9.836, 8.924], [5.983, 3.617, 12.436], [9.59, 3.572, 8.693], [6.321, 9.27, 5.433], [3.89, 0.462, 12.305], [9.541, 9.507, 8.275], [1.368, 0.471, 10.45], [3.066, 2.214, 6.133], [1.582, 4.66, 12.988], [0.346, 6.641, 5.975], [4.728, 4.495, 19.335], [1.257, 7.004, 19.192], [5.397, 9.493, 18.309], [3.014, 0.806, 21.92], [2.567, 8.707, 19.133], [8.264, 9.897, 21.441], [4.209, 7.698, 18.321], [6.513, 7.492, 23.454], [0.692, 1.71, 16.043], [5.918, 2.868, 19.024], [10.023, 6.256, 19.906], [6.196, 9.5, 16.338], [10.014, 6.053, 21.931], [3.01, 4.679, 23.404], [8.268, 3.388, 23.027], [4.626, 5.748, 17.729], [4.766, 8.64, 23.025], [9.489, 6.083, 14.809], [1.266, 7.169, 21.638], [4.763, 1.924, 21.634], [4.765, 7.171, 21.636], [3.012, 9.93, 23.388], [1.214, 0.449, 17.416], [8.076, 2.208, 18.972], [4.706, 0.704, 16.406], [2.434, 7.074, 17.342], [6.821, 0.642, 19.786], [9.438, 2.388, 17.244], [10.013, 7.491, 23.454], [3.014, 6.052, 21.931], [1.049, 3.699, 16.219], [2.674, 4.858, 16.967], [6.399, 3.381, 15.719], [9.694, 0.873, 19.644], [6.513, 6.056, 21.928], [5.021, 0.97, 18.67], [10.018, 2.239, 23.447], [7.46, 7.985, 19.31], [8.264, 8.643, 23.026], [8.475, 4.171, 18.611], [8.269, 4.648, 21.448], [1.268, 1.923, 21.629], [1.26, 9.895, 21.44], [8.142, 9.184, 17.083], [6.516, 9.935, 23.397], [3.091, 6.177, 19.774], [4.77, 9.896, 21.442], [10.019, 4.681, 23.405], [9.111, 7.83, 15.8], [3.014, 2.236, 23.454], [6.314, 5.727, 19.826], [8.846, 6.407, 17.302], [4.76, 4.645, 21.448], [4.764, 3.388, 23.029], [3.284, 3.566, 18.31], [6.515, 4.682, 23.399], [8.463, 9.569, 19.166], [9.819, 4.519, 17.06], [8.167, 6.147, 19.235], [0.506, 8.328, 15.744], [8.263, 7.172, 21.636], [10.016, 0.804, 21.921], [6.514, 2.242, 23.45], [1.264, 8.639, 23.025], [6.514, 0.806, 21.922], [3.017, 7.489, 23.457], [10.014, 9.933, 23.396], [8.266, 1.923, 21.634], [3.228, 0.808, 19.62], [0.903, 5.362, 17.998], [1.267, 3.388, 23.027], [1.264, 4.644, 21.446], [8.434, 0.213, 13.209], [3.951, 3.849, 15.538], [1.442, 7.875, 12.005], [5.174, 3.626, 15.626], [7.957, 1.941, 15.684], [9.65, 0.966, 14.986], [8.912, 3.896, 15.28], [8.864, 4.957, 14.4], [7.091, 10.297, 11.797], [7.292, 8.117, 13.783], [8.192, 4.855, 13.221], [10.393, 8.783, 19.082], [3.341, 3.185, 11.818], [7.188, 1.176, 17.442], [4.509, 8.197, 16.4], [7.073, 0.204, 14.923], [6.532, 7.918, 12.66], [2.321, 0.51, 12.723], [3.19, 9.705, 14.826], [2.462, 8.029, 15.499], [2.168, 7.291, 13.033], [1.365, 10.34, 19.232]]}, "run_times": ["melt and quench of 2 cells with the learned potential PET-MAD, 64 runs (166 atoms): 2,030 to 6,661 s each on 4 vCPUs (AMD EPYC, Intel Xeon).", "r²SCAN relaxation, 127 runs (166 atoms): 93 to 760 s each on 16 vCPUs (AMD EPYC, Intel Xeon).", "HSE06 single point, 4 runs (166 atoms): 392 to 608 s each on 16 vCPUs (AMD EPYC)."]}